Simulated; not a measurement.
{"formula": "Li2GeVO5", "space_group": "P4/nmm", "property": "electronic permittivity and Born charges", "method": {"name": "HSE06 perturbation theory, with the ions held, on the structure from r²SCAN+U (U = 1 eV on V), in its magnetic order and averaged over that order's domains", "program": "dft", "known_error": "In our tests of HSE06 on 15 magnetic insulators, beside four in which it gave no value or didn't finish, the electronic permittivity was typically 6% from the measured one, and no crystal's mean error was much over 10%, except in two compounds of Eu, whose values were 20 and 51% too high."}, "notes": ["The indices and the reflectance, at normal incidence, hold well below the gap and above the vibrations, and the polarisability is by Clausius and Mossotti's relation. A single permittivity is a mean over directions, and the single index and the reflectance follow from the mean electronic permittivity. The principal indices are listed lowest first, and the birefringence is their spread.", "Tensors have x along a and y in the plane of a and b, and a Born tensor is that of the atom at its site's listed position, with a row for each direction of the field. An element's sites are numbered in the structure's order.", "The structure's stability wasn't tested in HSE06.", "The remaining notes are on the crystal's structure and ground state.", "r²SCAN+U can choose the wrong magnetic order, or give one to a crystal that really has none.", "A U can give moments to a compound with one d electron that really has none, as it does the metal SrVO₃, and VO₂, whose ions really pair."], "caution": "The crystal's structure or ground state is in some doubt; see the notes after the results.", "structure": {"origin_choice": 2, "cell": {"a": 6.508, "c": 4.511}, "sites": [["Li", "4d", 0, 0, 0], ["Ge", "2b", 0.75, 0.25, 0.5], ["V", "2c", 0.25, 0.25, 0.4046], ["O", "2c", 0.25, 0.25, 0.7672], ["O", "8i", 0.25, 0.5356, 0.2655]], "relaxed_in": "r²SCAN+U (U = 1 eV on V)", "starting_structure": "a calculated one from the Materials Project"}, "values": {"electronic_permittivity": 3.32, "refractive_index": 1.82, "principal_refractive_indices": [1.773, 1.845, 1.845], "birefringence": 0.072, "reflectance_below_the_gap": 0.085, "electronic_polarisability_Å3_per_formula_unit": 9.94, "electronic_permittivity_tensor": [[3.41, 0, 0], [0, 3.41, 0], [0, 0, 3.14]], "born_charges_e": [{"site": "Li", "mean": 1.15, "tensor": [[1.04, 0.04, 0.08], [0.04, 1.04, 0.08], [0.05, 0.05, 1.38]]}, {"site": "Ge", "mean": 3.35, "tensor": [[3.86, 0, 0], [0, 3.86, 0], [0, 0, 2.33]]}, {"site": "V", "mean": 3.54, "tensor": [[3.77, 0, 0], [0, 3.77, 0], [0, 0, 3.1]]}, {"site": "O1", "mean": -1.54, "tensor": [[-0.95, 0, 0], [0, -0.95, 0], [0, 0, -2.71]]}, {"site": "O2", "mean": -1.92, "tensor": [[-1.31, 0, 0], [0, -3.07, -0.13], [0, -0.04, -1.37]]}]}, "ground_state": {"method": "r²SCAN+U", "program": "dft", "energy_above_hull_meV_per_atom": 3, "magnetic_order": "antiferromagnetic", "kind_of_order_is_decided_in_this_method": false}, "notes_on_the_results": {"notes": ["The remaining notes are on the crystal's structure and ground state.", "The magnetic order is undecided, since the lowest states are too close to rank with confidence.", "The gap depends on the order: in r²SCAN+U and on the same k-points, another state, with a net moment of 1.0 μB per formula unit, has a gap that is 0.28 eV narrower."]}, "run_times": {"this_property": ["HSE06 single point (36 atoms, 12 k-points, spin-polarised): 4.2 min on 16 vCPUs (AMD EPYC).", "HSE06 DFPT permittivity and Born charges with their ground state (36 atoms, 12 k-points, further k-points of its own for the field's response, spin-polarised): 5.0 min on 32 vCPUs (AMD EPYC).", "Together these used 3.8 vCPU-hours."]}}